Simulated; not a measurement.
{"formula": "Ag6AlF8", "space_group": "P-3m1", "property": "orbital make-up of the electronic states", "method": {"name": "r²SCAN, with Löwdin's projections of the states", "program": "our DFT code", "known_error": "In our tests on 61 crystals, our DFT code and VASP agreed within 0.05 eV on a centre and 1 point on a share nine times in ten, but another choice of orbitals often changes a share by 10 to 60% of itself, and typically moves a centre by 0.1 eV, or by 0.3 for an early metal's d and 0.7 for a metal's p."}, "notes": ["Our DFT code projects the states on free atoms' orbitals, made orthogonal by Löwdin's method, and our own script averages over energy, so counts and shares are approximate.", "A shell's centre is the mean energy of the middle 80% of its filled states, over all its element's atoms, and its marks are the means around their 10% and 90% points. Its count includes its share of the bonds, so a formally empty shell has one too.", "What a shell has below the lowest energy that is counted, as in the 2s bands of N, O and F, is left out, so its count can be short.", "Energies are from the Fermi level, and states are counted down to −12 eV. A shell may have gaps between its marks, so its centre is a mean and needn't be a level. Weight in a distant band can pull a mark far out, and the centre too.", "Densities of states are of both spins, and are converged to about 5%, except beside narrow peaks and in dips. Those at the Fermi level are averaged over about 0.1 eV, so beside a steep edge they take in its tail."], "caution": "Some of these results are doubtful; see the notes after them.", "values": {"filled_shells": {"Ag 4d": {"electrons_per_atom": 9.9, "centre_eV": -3.11, "lower_mark_eV": -5.0, "upper_mark_eV": -2.0}, "Al 3p": {"electrons_per_atom": 0.5, "centre_eV": -6.52, "lower_mark_eV": -7.0, "upper_mark_eV": -3.9}, "F 2p": {"electrons_per_atom": 5.7, "centre_eV": -5.31, "lower_mark_eV": -6.9, "upper_mark_eV": -2.8}}, "states_at_the_fermi_level_per_eV_per_atom": 0.093, "mean_states_per_eV_per_atom_in_ranges_from_the_fermi_level": {"−1.5 to 0 eV": 0.044, "−0.3 to 0 eV": 0.083, "0 to 0.3 eV": 0.11, "0 to 1.5 eV": 0.13}, "shares_at_the_fermi_level_percent": {"F 2p": 18, "Ag 4d": 9, "Al 3p": 1, "the rest": 72}, "states_at_the_fermi_level_per_eV_per_atom_of_its_element": {"Ag 4d": 0.02, "Al 3p": 0.017, "F 2p": 0.032}}, "structure": {"cell": {"a": 6.694, "c": 5.797}, "sites": [["Ag", "6i", 0.4757, 0.5243, 0.238], ["Al", "1a", 0, 0, 0], ["F", "2d", "1/3", "2/3", 0.5472], ["F", "6i", 0.1275, 0.8725, 0.8204]], "relaxed_in": "r²SCAN", "starting_structure": "a calculated one from the Alexandria database"}, "ground_state": {"method": "r²SCAN", "program": "our DFT code", "energy_above_hull_meV_per_atom": 119, "magnetic_order": "none"}, "notes_on_the_results": {"notes": ["Within 1.5 eV of the Fermi level the density of states, per eV and atom and averaged over about 0.1 eV, is highest (0.25) at +1.05 eV. It stays above half of that from +0.73 to +1.23 eV. Unaveraged, it is under 0.002, as in a gap or a very light band, from about −1.72 to −1.32 eV.", "The rest of the states lies in shells that aren't named, such as most elements' outer s, or in no orbital, as between the atoms. At the Fermi level it is so large that the named shells are a poor description. Most metals' empty p shells aren't projected on, so their neighbours' counts and shares take in part of that weight.", "The remaining notes are on the crystal's structure and ground state.", "The ground state's Fermi level lies about 1.3 eV above a gap of about 0.4 eV, with 1 electron between them for every 15 atoms."]}, "run_times": {"this_property": ["Our DFT code, r²SCAN single point with density of states (15 atoms, 6×6×6 k-mesh, 12×12×12 k-mesh for the density of states): 49 s on 16 vCPUs (Intel Xeon)."]}}